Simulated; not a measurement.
{"formula": "CsCrP2Se4S3", "space_group": "C2", "property": "refractive index and optical absorption", "method": {"name": "r²SCAN+rVV10 by independent particles, moved to HSE06's gap, without excitons, local fields, phonons or spin–orbit coupling", "program": "dft", "known_error": "We have no test on magnets, and in our tests on 54 other crystals with direct gaps over 1.2 eV, it missed the refractive index measured below the gap by 3% on average."}, "notes": ["In a magnet one shift for all transitions is crude, and those within an ion's own shell, which colour many such crystals, are missing.", "HSE06 can open a false gap in a magnetic chalcogenide, pnictide or intermetallic compound of V, Cr, Fe, Co or Ni that is really a metal, or make a real gap far too wide: in one of our tests three times the measured one.", "The onsets share the error of HSE06's gap. In our tests on 44 magnetic insulators of 3d metals, HSE06 missed the measured gap, mostly an edge of absorption, by 0.7 eV on average, and was usually too wide.", "The remaining notes are on the crystal's structure and ground state.", "Without a U, the gap in r²SCAN+rVV10 of a compound with moments on an open d shell can be several times too narrow.", "r²SCAN+rVV10 can choose the wrong magnetic order, or give one to a crystal that really has none."], "values": {"refractive_index_at_long_wavelengths": 2.41, "electronic_permittivity": 5.8, "refractive_index_at_589_nm": 2.6, "refractive_index_at_589_nm_by_polarisation": {"perpendicular to the ab plane": 2.46, "along b": 2.6, "along a": 2.74}, "birefringence_at_long_wavelengths": 0.196, "birefringence_at_589_nm": 0.283, "abbe_number": null, "onset_of_direct_absorption_at_1_per_μm_eV": 2.75, "onset_above_band_gap_eV": 0.07, "onset_of_direct_absorption_at_10_per_μm_eV": 2.99, "direct_absorption_at_589_nm_per_μm": 0, "efficiency_of_an_ideal_solar_cell_0.5_μm_thick_by_direct_absorption_percent": 7.7}, "structure": {"cell": {"a": 8.895, "b": 9.803, "c": 6.797, "beta": 99.5}, "sites": [["Cs", "2a", 0, 0, 0], ["Cr", "2b", 0, 0.5731, 0.5], ["P", "4c", 0.1963, 0.2328, 0.5746], ["Se", "4c", 0.1529, 0.6028, 0.2187], ["Se", "4c", 0.1859, 0.7492, 0.6819], ["S", "2b", 0, 0.1036, 0.5], ["S", "4c", 0.1431, 0.4032, 0.7144]], "relaxed_in": "r²SCAN+rVV10", "starting_structure": "a calculated one from the Open Quantum Materials Database"}, "ground_state": {"method": "r²SCAN+rVV10", "program": "dft", "energy_above_hull_meV_per_atom": 0, "magnetic_order": "antiferromagnetic"}, "notes_on_the_results": {"notes": ["Every transition is moved up by 0.80 eV, which makes the least direct gap 2.75 eV, as in HSE06. The band gap in HSE06 is 2.67 eV, and without phonons nothing is absorbed between the two.", "The transition across r²SCAN+rVV10's least direct gap is weak: its Kane energy 2|p|²/m is 0.13 eV, as a mean over polarisations. The first transition at that point whose mean Kane energy is 1 eV or more lies 1.20 eV higher.", "Some polarisation reaches 1 per μm at 2.75 eV, and at 2.86 eV all of them do, a spread of 0.12 eV. The first polarisation lies along b and the last at 20° from c, 90° apart.", "Up to 10 eV, the mean ε₂, smoothed by 0.1 eV, has peaks of 5.9 at 5.4 eV, 5.5 at 6.6 eV and 5.7 at 9.1 eV.", "The mean index rises by 0.2215 from 656 to 486 nm, for an Abbe number of 7.2, which doesn't count, since the crystal absorbs at or near those wavelengths.", "Sunlight (AM1.5G) offers 4.3 mA/cm² above the band gap of 2.67 eV, of which a film 500 nm thick on a mirror, with no reflection at its front, absorbs 3.5 by direct transitions. With only the radiative loss of a perfect absorber with that gap, a film's efficiency would be 7.7%."]}, "run_times": {"this_property": ["HSE06 single point with band energies (22 atoms, 16 k-points, bands at 5 k-points, spin-polarised): 97 s on 16 vCPUs (Intel Xeon).", "r²SCAN+rVV10 single point with independent-particle optics (22 atoms, 75 k-points, 230 bands, k·p interpolation between the k-points, spin-polarised): 86 s on 16 vCPUs (AMD EPYC).", "r²SCAN+rVV10 single point with independent-particle optics (22 atoms, 75 k-points, 1 k-point for the optics, 50 empty bands, spin-polarised): 82 s on 16 vCPUs (AMD EPYC).", "Together these used 71 vCPU-minutes."]}}